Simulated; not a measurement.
{"formula": "Pd2Pt3Ga", "space_group": "C2/m", "property": "plasma frequency and Fermi velocity", "method": {"name": "r²SCAN", "program": "The DFT code and BoltzTraP2 26.3.1", "known_error": "In our tests on 28 metals, its plasma frequencies missed the measured ones by 13% in the median and were mostly too high, most of all in the magnets Fe and FeSn, at 1.7 and 2.6 times the measured."}, "notes": ["BoltzTraP2 interpolated the bands from 7385 irreducible k-points. The sums over the Fermi surface are at 300 K, without spin–orbit coupling. The plasma frequency is Drude's, unscreened. All electrons are taken to have one mean free path λ, which isn't calculated. Correlations that make electrons heavier are left out."], "values": {"plasma_frequency_eV": 4.68, "rms_fermi_velocity_1e5_m_per_s": 3.61, "resistivity_times_mean_free_path_1e-16_ohm_m2": 9.48, "lowest_plasma_frequency_eV": 3.61, "highest_plasma_frequency_eV": 5.24, "resistivity_times_mean_free_path_along_best_axis_1e-16_ohm_m2": 7.77, "resistivity_times_mean_free_path_along_worst_axis_1e-16_ohm_m2": 13.6}, "structure": {"cell": {"a": 4.864, "b": 8.434, "c": 8.916, "beta": 100.49}, "sites": [["Pd", "2a", 0, 0, 0], ["Pd", "2d", 0, 0.5, 0.5], ["Pd", "4g", 0, 0.3341, 0], ["Pt", "4i", 0.2376, 0, 0.7393], ["Pt", "8j", 0.2489, 0.1713, 0.2605], ["Ga", "4h", 0, 0.1671, 0.5]], "relaxed_in": "r²SCAN", "starting_structure": "a calculated one from the Alexandria database"}, "ground_state": {"method": "r²SCAN", "program": "dft", "energy_above_hull_meV_per_atom": 70, "magnetic_order": "none"}, "notes_on_the_results": {"notes": ["The plasma frequency is 5.24 eV at 10° from a, 5.01 along b and 3.61 at 10° from the normal to the ab plane, with a root mean square of 4.68. On their own k-mesh, these sums have 0.96 states per eV and atom at the Fermi level.", "The resistivity times λ is 7.77 × 10⁻¹⁶ Ω m² at 15° from a, 8.75 along b and 13.6 at 15° from the normal to the ab plane, with a harmonic mean of 9.48."]}, "run_times": {"this_property": ["r²SCAN single point with band energies, 20 runs (12 atoms, 320 k-points): from 24 s (bands at 330 k-points) to 84 s (bands at 820 k-points) on 16 vCPUs, summing to 14 min.", "BoltzTraP2, band interpolation and Boltzmann transport, 4 runs (12 atoms, 10 bands): from 6 s (141 irreducible k-points) to 36 s (2,458 irreducible k-points) on 4 vCPUs (AMD EPYC), summing to 59 s.", "BoltzTraP2, band interpolation and Boltzmann transport (12 atoms, 10 bands, 7,385 irreducible k-points): 2.9 min on 32 vCPUs (AMD EPYC).", "Together these used 5.5 vCPU-hours."]}}